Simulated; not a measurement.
{"formula": "Li4Cr3Sn2V3O16", "space_group": "P1", "property": "refractive index and optical absorption", "method": {"name": "r²SCAN+U by independent particles, moved to HSE06's gap, without excitons, local fields, phonons or spin–orbit coupling", "program": "dft", "known_error": "We have no test on magnets, and in our tests on 54 other crystals with direct gaps over 1.2 eV, it missed the refractive index measured below the gap by 3% on average."}, "notes": ["HSE06 can hold up moments and open a false gap in a compound that is really a metal, as many with one d electron or a mixed valence are.", "The onsets share the error of HSE06's gap. In our tests on 44 magnetic insulators of 3d metals, HSE06 missed the measured gap, mostly an edge of absorption, by 0.7 eV on average, and was usually too wide.", "The remaining notes are on the crystal's structure and ground state.", "In our tests on oxides, the gap in r²SCAN with a U missed measured ones by 0.5 eV on average, and was about as often too wide as too narrow.", "r²SCAN+U can choose the wrong magnetic order, or give one to a crystal that really has none."], "caution": "Some of these results are doubtful; see the notes after them.", "structure": {"cell": {"a": 5.83, "b": 5.876, "c": 9.65, "alpha": 89.8, "beta": 89.55, "gamma": 60.12}, "sites": [["Li", "1a", 0, 0, 0], ["Li", "1a", -0.0008, 1.0006, 0.502], ["Li", "1a", 0.343, 0.3315, 0.1004], ["Li", "1a", 0.6751, 0.6682, 0.5983], ["Cr", "1a", 0.1732, 0.1698, 0.7806], ["Cr", "1a", 0.3433, 0.8297, 0.2815], ["Cr", "1a", 0.8337, 0.34, 0.281], ["Sn", "1a", 0.3321, 0.3339, 0.5013], ["Sn", "1a", 0.6693, 0.6631, 0.003], ["V", "1a", 0.1761, 0.656, 0.783], ["V", "1a", 0.6565, 0.1766, 0.7753], ["V", "1a", 0.8326, 0.829, 0.2752], ["O", "1a", 0.0388, 0.4809, 0.6575], ["O", "1a", 0.1619, 0.6809, 0.396], ["O", "1a", 0.1616, 0.1586, 0.395], ["O", "1a", 0.3254, 0.8348, 0.8921], ["O", "1a", 0.3628, 0.3109, 0.8914], ["O", "1a", 0.4909, 0.0348, 0.6549], ["O", "1a", 0.4934, 0.4804, 0.6539], ["O", "1a", 0.5205, 0.5181, 0.1581], ["O", "1a", 0.5256, 0.9652, 0.1563], ["O", "1a", 0.6818, 0.6769, 0.3863], ["O", "1a", 0.6811, 0.1603, 0.3934], ["O", "1a", 0.8438, 0.3183, 0.8967], ["O", "1a", 0.8465, 0.8321, 0.8925], ["O", "1a", 0.9729, 0.521, 0.1569], ["O", "1a", 0.9898, 0.0099, 0.6884], ["O", "1a", 0.9981, 0.9934, 0.1869]], "relaxed_in": "r²SCAN+U (U = 1 eV on Cr and 1 eV on V)", "starting_structure": "a calculated one from the Materials Project"}, "values": {"refractive_index_at_long_wavelengths": 2.12, "electronic_permittivity": 4.49, "refractive_index_at_589_nm": 2.32, "refractive_index_at_589_nm_by_polarisation": {"at 11° from c": 2.12, "at 26° from b": 2.21, "at 55° from a": 2.59}, "birefringence_at_long_wavelengths": 0.182, "birefringence_at_589_nm": 0.468, "abbe_number": null, "onset_of_direct_absorption_at_1_per_μm_eV": 2.21, "onset_above_band_gap_eV": 0.1, "onset_of_direct_absorption_at_10_per_μm_eV": 2.44, "direct_absorption_at_589_nm_per_μm": 0, "efficiency_of_an_ideal_solar_cell_0.5_μm_thick_by_direct_absorption_percent": 14.9}, "ground_state": {"method": "r²SCAN+U", "program": "dft", "energy_above_hull_meV_per_atom": 10, "magnetic_order": "antiferromagnetic"}, "notes_on_the_results": {"notes": ["Every transition is moved up by 1.23 eV, which makes the least direct gap 2.14 eV, as in HSE06. The band gap in HSE06 is 2.12 eV, and without phonons nothing is absorbed between the two.", "The transition across r²SCAN+U's least direct gap is forbidden or nearly so: its Kane energy 2|p|²/m is under 0.01 eV. No transition at that point up to 3.0 eV higher has a mean Kane energy of 1 eV.", "Some polarisation reaches 1 per μm at 2.14 eV, and each has done so by 3.10 eV. But they don't all reach it at once until 3.45 eV.", "Up to 9 eV, the mean ε₂, smoothed by 0.1 eV, has peaks of 2.3 at 2.5 eV, 0.76 at 3.4 eV and 6.2 at 7.9 eV.", "The mean index doesn't rise from 656 nm to 486, where it is 2.23 and 2.00, so it has no Abbe number.", "Sunlight (AM1.5G) offers 12.2 mA/cm² above the band gap of 2.12 eV, of which a film 500 nm thick on a mirror, with no reflection at its front, absorbs 8.9. With only the radiative loss of a perfect absorber with that gap, a film's efficiency would be 14.9%. That is as uncertain as the absorption near the edge.", "The shift exceeds the gap that it corrects, so the strength of the absorption near the edge is uncertain. Where that absorption is strong, the index is uncertain too, even at long wavelengths. In a magnet one shift for all transitions is crude, and those within an ion's own shell, which colour many such crystals, are missing."]}, "run_times": {"this_property": ["HSE06 single point with band energies (56 atoms, 12 k-points, bands at 4 k-points, spin-polarised): 2.5 min on 32 vCPUs (AMD EPYC).", "r²SCAN+U single point with independent-particle optics (56 atoms, 84 k-points, 415 bands, k·p interpolation between the k-points, spin-polarised): 5.6 min on 16 vCPUs (AMD EPYC).", "r²SCAN+U single point with independent-particle optics (56 atoms, 84 k-points, 1 k-point for the optics, 128 empty bands, spin-polarised): 14 min on 16 vCPUs (AMD EPYC).", "Together these used 6.6 vCPU-hours."]}}